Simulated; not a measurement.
{"formula": "Rb2MnF6", "space_group": "P6_3mc", "property": "Bader charges", "method": {"name": "r²SCAN+U (U = 1.7 eV on Mn), with Bader's analysis of the density", "program": "our DFT code", "known_error": "In our tests on over 100 crystals, our DFT code's and VASP's mean charges of an element differed by 0.01 e in the median, and by about 0.3 e at most, in perchlorates, where our DFT code's match a calculation with all the electrons."}, "notes": ["A Bader charge is not an oxidation state: in a salt it's usually smaller, and in an alloy it also counts how the atoms share the space.", "Our own script averages the atoms' charges, and gives any maximum of the density on a bond between two like atoms of a non-metal or metalloid to those atoms.", "The remaining notes are on the crystal's structure and ground state.", "In our tests on five chlorides and bromides, the gap in r²SCAN with a U was up to 1.5 eV too narrow. We have tested no fluoride, whose gap may be several eV too narrow.", "r²SCAN+U can choose the wrong magnetic order, or give one to a crystal that really has none."], "caution": "The crystal's structure or ground state is in some doubt; see the notes after the results.", "values": {"mean_charges_e": {"Rb": 0.93, "Mn": 2.25, "F": -0.68}, "mean_basin_volumes_Å3": {"Rb": 24.3, "Mn": 6.2, "F": 15.0}}, "structure": {"cell": {"a": 5.91, "c": 9.6}, "sites": [["Rb", "2a", 0, 0, 0], ["Rb", "2b", "1/3", "2/3", 0.2257], ["Mn", "2b", "1/3", "2/3", 0.8437], ["F", "6c", 0.1857, 0.8143, 0.7387], ["F", "6c", 0.477, 0.523, 0.9543]], "relaxed_in": "r²SCAN+U (U = 1.7 eV on Mn)", "starting_structure": "a measured one from the Crystallography Open Database"}, "ground_state": {"method": "r²SCAN+U", "program": "our DFT code", "energy_above_hull_meV_per_atom": 0, "magnetic_order": "ferromagnetic", "kind_of_order_is_decided_in_this_method": false}, "notes_on_the_results": {"notes": ["The remaining notes are on the crystal's structure and ground state.", "The magnetic order is undecided, since the lowest states are too close to rank with confidence."]}, "run_times": {"this_property": ["Our DFT code, r²SCAN+U single point with Bader charges (18 atoms, 192 k-points, spin-polarised): 28 s on 16 vCPUs (AMD EPYC)."]}}